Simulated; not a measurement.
{"reaction": "Fe(C6H6)(dmbd) → Fe(C6H6) + dmbd", "what": "Loss of dmbd from (benzene)(2,3-dimethylbutadiene)iron as a neutral molecule, in the gas", "ligands": {"C6H6": "benzene", "dmbd": "2,3-dimethylbutadiene"}, "about": "Each species is calculated as one uncharged molecule in vacuum, in its lowest form found, whatever its form in a real solid, liquid or vapour. Molecules are chosen to fill series, and some have never been made.", "series": ["Loss of L from Fe(C6H6)L as a neutral molecule, in the gas"], "method": {"program": "The DFT code, in Gaussian basis sets, with all electrons and scalar relativity (X2C).", "structures": "Shapes, conformers and spins were searched with the learned potential OrbMol-v2. The lowest few of each spin were then relaxed in PBE0-D3(BJ), which also gave the harmonic vibrations. That used x2c-TZVPPall on C and H, and the energies' basis on other atoms.", "energies": "Single points on those structures, each with a search for lower electronic states, in x2c-TZVPPall (quadruple zeta from K on) with added diffuse functions, and with no counterpoise correction. Open shells are unrestricted, and so is a singlet where that lowers it. Each species has the spin that is lowest in ωB97M-V, which is the main method. ωB97M(2) is a double hybrid. Its second-order term can fail badly for a partly filled d shell, above all in the first row.", "CCSD(T)": "On restricted Hartree–Fock orbitals, in x2c-TZVPPall, plus MP2's change on going to x2c-QZVPPall with added diffuse functions. Hf to Hg instead have cc-pwCVTZ-PP and cc-pwCVQZ-PP, with core potentials. The valence is correlated, with any shells just under it, and the rest is frozen. It isn't extrapolated to a complete basis. Where CCSD(T)'s reference wasn't Hartree–Fock's lowest determinant, both runs of MP2 kept that reference, by maximum overlap. ", "thermal_terms": "An ideal gas at 1 bar, of rigid rotors with PBE0-D3(BJ)'s unscaled harmonic vibrations. The entropy of modes under about 100 cm⁻¹ is damped by Grimme's formula. Only one conformer counts, so entropies and free energies of floppy molecules are rough. All the methods share these terms, and the spin–orbit shift.", "charges_and_bond_orders": "Intrinsic charges and spin populations come from the DFT code's own form of intrinsic atomic orbitals, and bond orders are Wiberg–Mayer indices in similar orbitals.", "spin_orbit_coupling": "Only degenerate radicals' first-order lowering is counted, from their PBE0 orbitals, or for a free atom from the DFT code's built-in PBE atom."}, "check_against_measurements": "This reaction counts as unchecked, as the check had too few cases like it. On 25 measured binding enthalpies of neutral ligands (mostly CO on transition metals, and amines and ethers on group 13), ωB97M-V is off by a mean of 13 kJ/mol (12%), and misses the marks that were set beforehand.", "check_of_the_search": "Of 139 random reactions that were searched again, with 2.5 times the effort and other random starts, 0 of 263 species and 2 of 32 saddles came out over 4 kJ/mol lower. The largest fall in a barrier was 41 kJ/mol (13%). The reaction enthalpies moved by a mean of 0.1 kJ/mol (0.04%). That leaves out 1 whose repeat hadn't ended.", "doubts": ["Some of these results are doubtful; see the notes after them."], "products_less_reactants": {"enthalpy_at_298_K_kJ_per_mol": {"ωB97M-V": 213.7, "PBE0-D3(BJ)": 213.0, "r²SCAN-D4": 271.2, "ωB97M(2)": 417.3, "CCSD(T)": 297.6}, "agreement": "The 5 values agree on its sign. They span 204 kJ/mol, or 96% of ωB97M-V's.", "its_parts_kJ_per_mol": {"ωB97M-V electronic energy": 223.6, "spin–orbit shift": 0.0, "PBE0-D3(BJ) zero-point energy": -12.6, "heating to 298 K": 2.7}, "PBE0-D3(BJ)_entropy_at_298_K_J_per_mol_K": 195, "ωB97M-V_Gibbs_energy_at_1_bar_kJ_per_mol": {"298 K": 156, "500 K": 116, "700 K": 76}, "D3(BJ)_dispersion's_part_of_PBE0's_value_kJ_per_mol": 27.7}, "the_broken_bond_in_PBE0-D3(BJ)": {"ligand": "dmbd", "binds": "by 4 of its 4 possible donor atoms", "distances_Å": {"Fe–C": [1.996, 1.997, 2.03, 2.03]}, "sum_of_those_bonds'_orders": 1.92, "ligand's_intrinsic_charge_e": -0.5, "ligand's_Bader_charge_e": -0.51, "electronic_energy_to_part_the_unrelaxed_fragments_kJ_per_mol": 420, "their_relaxation_afterwards_kJ_per_mol": {"the rest": -6, "the ligand": -190}}, "ceilings_on_the_rate": {"method": "A rough ceiling, as no path was searched: the equilibrium constant, times the rate at which the two products would rejoin if every collision of hard spheres 5 Å across did so, and at most kT/h. A barrier to rejoining, a change of spin or the need to line up makes the real rate lower, perhaps by powers of ten. It's the forward rate alone, in the high-pressure limit, so a small molecule at a reactor's pressure can be far slower, and a surface far faster. The rates aren't checked against measurements, and an error of 10 kJ/mol changes one 8-fold at 300 °C. The methods share their entropies, whose error can be tenfold too, and isn't in the spread.", "200 °C": {"log10_of_the_rate_per_s": {"ωB97M-V": -3.6, "PBE0-D3(BJ)": -3.5, "r²SCAN-D4": -10.0, "ωB97M(2)": -26.1, "CCSD(T)": -12.9}, "spread_across_methods_in_powers_of_ten": 22.6, "in_ωB97M-V": {"set_by": "the products' parting", "ΔH_kJ_per_mol": 213, "log10_of_the_prefactor_of_exp(−ΔH/RT)_per_s": 19.9}}, "300 °C": {"log10_of_the_rate_per_s": {"ωB97M-V": 0.5, "PBE0-D3(BJ)": 0.5, "r²SCAN-D4": -4.8, "ωB97M(2)": -18.1, "CCSD(T)": -7.2}, "spread_across_methods_in_powers_of_ten": 18.6, "in_ωB97M-V": {"set_by": "the products' parting", "ΔH_kJ_per_mol": 212, "log10_of_the_prefactor_of_exp(−ΔH/RT)_per_s": 19.8}}, "400 °C": {"log10_of_the_rate_per_s": {"ωB97M-V": 3.3, "PBE0-D3(BJ)": 3.4, "r²SCAN-D4": -1.1, "ωB97M(2)": -12.5, "CCSD(T)": -3.2}, "spread_across_methods_in_powers_of_ten": 15.9, "in_ωB97M-V": {"set_by": "the products' parting", "ΔH_kJ_per_mol": 211, "log10_of_the_prefactor_of_exp(−ΔH/RT)_per_s": 19.7}}}, "species": [{"species": "Fe(C6H6)(dmbd)", "name": "(benzene)(2,3-dimethylbutadiene)iron", "formula": "C12H16Fe", "spin": "singlet", "spins_tried": ["singlet", "triplet"], "starts_relaxed": {"by the learned potential": 38, "by DFT, until clearly higher": 3}, "in_PBE0-D3(BJ)": {"bonds_to_the_centre": [{"ligand": "C6H6", "count": 1, "binds": "by 6 of its 6 possible donor atoms", "distances_Å": {"Fe–C": [2.055, 2.056, 2.056, 2.056, 2.076, 2.076]}, "sum_of_those_bonds'_orders": 1.82, "ligand's_intrinsic_charge_e": -0.24}, {"ligand": "dmbd", "count": 1, "binds": "by 4 of its 4 possible donor atoms", "distances_Å": {"Fe–C": [1.996, 1.997, 2.03, 2.03]}, "sum_of_those_bonds'_orders": 1.92, "ligand's_intrinsic_charge_e": -0.5}], "angles_degrees": {"C6H6–Fe–dmbd": [174]}, "centre's_charge_e": {"intrinsic": 0.74, "Bader": 0.76}, "dipole_moment_D": 1.67, "highest_filled_level_eV": -5.27, "orbital_gap_eV": 5.0, "zero_point_energy_kJ_per_mol": 649.5, "entropy_at_298_K_J_per_mol_K": 446, "strongest_harmonic_infrared_bands_[cm⁻¹,km/mol]": [[452, 31], [3039, 77], [3114, 56], [3128, 49], [3188, 37]], "atoms_Å": "Fe 0.000 0.000 0.000; C -0.203 -1.986 -0.493; C 1.029 -1.773 0.156; C 1.088 -1.096 1.387; C -0.093 -0.592 1.966; C -1.336 -0.838 1.350; C -1.383 -1.516 0.119; H -0.237 -2.449 -1.468; H 1.948 -2.051 -0.341; H 2.049 -0.861 1.826; H -0.044 0.003 2.869; H -2.239 -0.405 1.759; H -2.324 -1.596 -0.408; C 1.429 0.911 -1.119; C 0.907 1.775 -0.115; C 1.781 2.379 0.940; C -0.510 1.925 -0.135; C -1.267 2.703 0.896; C -1.173 1.187 -1.156; H 1.118 0.995 -2.154; H 2.467 0.614 -1.001; H 2.693 1.792 1.057; H 1.292 2.449 1.912; H 2.083 3.391 0.651; H -2.285 2.320 0.986; H -0.802 2.672 1.882; H -1.343 3.754 0.601; H -2.254 1.115 -1.068; H -0.822 1.202 -2.182"}}, {"species": "Fe(C6H6)", "name": "(benzene)iron", "formula": "C6H6Fe", "spin": "triplet", "⟨S²⟩_in_ωB97M-V": 2.182, "spins_tried": ["singlet", "triplet", "quintet"], "electronic_energies_of_other_low_spins_over_this_one_kJ_per_mol": {"quintet": {"ωB97M-V": 27.8, "PBE0-D3(BJ)": 15.6, "r²SCAN-D4": 34.0, "ωB97M(2)": 101.6}, "broken-symmetry singlet (a mixture of spins, with ⟨S²⟩ = 1.00 in ωB97M-V)": {"ωB97M-V": 67.1, "PBE0-D3(BJ)": 67.2, "r²SCAN-D4": 59.8, "ωB97M(2)": 32.6}}, "starts_relaxed": {"by the learned potential": 90, "by DFT, until clearly higher": 3}, "in_PBE0-D3(BJ)": {"bonds_to_the_centre": [{"ligand": "C6H6", "count": 1, "binds": "by 6 of its 6 possible donor atoms", "distances_Å": {"Fe–C": [2.054, 2.054, 2.054, 2.054, 2.054, 2.054]}, "sum_of_those_bonds'_orders": 2.04, "ligand's_intrinsic_charge_e": -0.73}], "centre's_charge_e": {"intrinsic": 0.73, "Bader": 0.65}, "centre's_intrinsic_spin_population": 2.4, "dipole_moment_D": 2.03, "highest_filled_level_eV": -4.51, "orbital_gap_eV": 2.91, "zero_point_energy_kJ_per_mol": 263.9, "entropy_at_298_K_J_per_mol_K": 311, "strongest_harmonic_infrared_bands_[cm⁻¹,km/mol]": [[336, 6], [785, 132], [830, 14], [1007, 41], [3206, 60]], "atoms_Å": "Fe 0.000 0.000 0.000; C 0.401 -1.148 -1.655; C -0.405 -0.033 -2.013; C -1.588 0.254 -1.278; C -1.964 -0.573 -0.184; C -1.157 -1.688 0.174; C 0.025 -1.976 -0.561; H 1.315 -1.352 -2.198; H -0.105 0.612 -2.829; H -2.188 1.118 -1.534; H -2.850 -0.339 0.392; H -1.429 -2.302 1.024; H 0.653 -2.808 -0.271"}}, {"species": "dmbd", "name": "2,3-dimethyl-1,3-butadiene", "formula": "C6H10", "smiles": "C=C(C)C(=C)C", "spin": "singlet"}], "notes_on_the_results": {"doubts": ["ωB97M-V's reaction energy is 84 kJ/mol below CCSD(T)'s 307 (both electronic), so the main value is unsure.", "The reaction energy by ωB97M(2) lies 146 kJ/mol outside the range of ωB97M-V, PBE0-D3(BJ) and r²SCAN-D4. Either side may be wrong, as where one determinant describes a species badly.", "In ωB97M-V, Fe(C6H6) is a mixture of spins (⟨S²⟩ is 2.18, against 2.00 for a pure triplet), and its energy isn't corrected for that.", "CCSD(T) is unsure for Fe(C6H6)(dmbd), whose T1 diagnostic is 0.055.", "The DFT code warned of Fe(C6H6)(dmbd) in CCSD(T) (failed full ci check), so that method's value is less sure.", "The DFT code warned of Fe(C6H6) in CCSD(T) (reference not lowest), so that method's value is less sure."]}, "run_times": ["search over shapes, conformers and spins, with the learned potential OrbMol-v2, 3 runs (13 to 29 atoms): 27 to 275 s each on 4 vCPUs (AMD EPYC, Intel Xeon).", "PBE0-D3(BJ) relaxations and vibrations, in the DFT code (29 atoms): 1,082 s on 16 vCPUs (AMD EPYC).", "single points in four functionals, with PBE0's charges and bond orders, in the DFT code (29 atoms): 931 s on 16 vCPUs (AMD EPYC).", "PBE0-D3(BJ) relaxations and vibrations, in the DFT code (13 atoms): 1,832 s on 8 vCPUs (AMD EPYC).", "single points in four functionals, with PBE0's charges and bond orders, in the DFT code, 3 runs (13 atoms): 364 to 771 s each on 8 vCPUs (AMD EPYC).", "PBE0-D3(BJ) relaxations and vibrations, in the DFT code (16 atoms): 54 s on 4 vCPUs (AMD EPYC).", "single points in four functionals, with PBE0's charges and bond orders, in the DFT code (16 atoms): 47 s on 4 vCPUs (AMD EPYC).", "CCSD(T) in a triple-zeta basis, and MP2 in a quadruple-zeta one, in the DFT code (29 atoms): 92 s on one H200.", "CCSD(T) in a triple-zeta basis, and MP2 in a quadruple-zeta one, in the DFT code, 3 runs (13 to 16 atoms): 40 to 1,893 s each on 16 vCPUs (AMD EPYC).", "PBE0-D3(BJ) single points of the two unrelaxed fragments, in the DFT code (13 atoms): 28 s on 8 vCPUs (AMD EPYC)."]}